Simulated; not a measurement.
{"formula": "La3Ir4Ga2", "space_group": "C2/m", "property": "electric field gradients and quadrupole couplings", "method": {"name": "r²SCAN", "program": "dft", "known_error": "These runs use's own PAW data, which differ from the ground state's."}, "notes": ["The gradients are for atoms at rest. Vzz is the tensor's principal value of largest size. A coupling is the size of eQVzz/h, for the isotope's tabulated quadrupole moment Q (Stone, IAEA, INDC(NDS)-0833, 2021). A site's number counts its element's sites in the structure's order.", "Spin–orbit coupling is left out, which can move the gradients at and beside Ir. In our tests it moved some heavy elements' by next to nothing, and Bi's in Bi₂Se₃ by over half."], "caution": "Some of these results are doubtful; see the notes after them.", "structure": {"cell": {"a": 10.581, "b": 4.238, "c": 8.746, "beta": 99.03}, "sites": [["La", "2a", 0, 0, 0], ["La", "4i", 0.3799, 0, 0.6208], ["Ir", "4i", 0.0925, 0, 0.6343], ["Ir", "4i", 0.2783, 0, 0.911], ["Ga", "4i", 0.3179, 0, 0.215]], "relaxed_in": "r²SCAN", "starting_structure": "a calculated one from the Open Quantum Materials Database"}, "values": {"sites": {"La1": {"Vzz_1e21_V_per_m2": -17.9, "asymmetry": 0.35, "isotope": "139La", "quadrupole_coupling_size_MHz": 89.3, "highest_NQR_line_MHz": 18.9}, "La2": {"Vzz_1e21_V_per_m2": -9.86, "asymmetry": 0.92, "isotope": "139La", "quadrupole_coupling_size_MHz": 49.1, "highest_NQR_line_MHz": 9.58}, "Ir1": {"Vzz_1e21_V_per_m2": -31.0, "asymmetry": 0.92, "Vzz_axis": "towards a neighbouring Ir", "isotope": "191Ir", "quadrupole_coupling_size_MHz": 611, "highest_NQR_line_MHz": 346}, "Ir2": {"Vzz_1e21_V_per_m2": 23.3, "asymmetry": 0.0, "Vzz_axis": "at 78° to its shortest bond (to Ga)", "isotope": "191Ir", "quadrupole_coupling_size_MHz": 460, "highest_NQR_line_MHz": 230}, "Ga": {"Vzz_1e21_V_per_m2": 9.7, "asymmetry": 0.44, "isotope": "69Ga", "quadrupole_coupling_size_MHz": 40.1, "highest_NQR_line_MHz": 20.7}}}, "ground_state": {"method": "r²SCAN", "program": "dft", "energy_above_hull_meV_per_atom": 78, "magnetic_order": "none"}, "notes_on_the_results": {"notes": ["By Löwdin's projections in the DFT code, Ir1's d orbitals hold 8.12 electrons, and dxy + dx²−y² − (dxz + dyz)/2 − dz² is +0.13, with z along the axis of Vzz; Ir2's d orbitals hold 8.11 electrons, and dxy + dx²−y² − (dxz + dyz)/2 − dz² is −0.11, with z along the axis of Vzz. These counts move charge from anions to cations, so they compare only between sites with like neighbours, and to about 0.03 electron. A positive imbalance makes Vzz more positive, but uneven p orbitals, which aren't counted, often outweigh it.", "The gradient at Ir1 and Ir2 is less sure than the known error says.", "At La1, La2 and Ga, a coarser mesh of k-points may change the gradient by up to a quarter, or by 0.04 × 10²¹ V/m² where it is small.", "Where the asymmetry is near 1, Vzz's sign and axis say little."]}, "run_times": {"this_property": ["r²SCAN single point with electric field gradients (9 atoms, 2,240 k-points): 54 s on 16 vCPUs (Intel Xeon).", "r²SCAN single point with electric field gradients on a coarser k-mesh as a check (9 atoms, 1,080 k-points): 77 s on 4 vCPUs (Intel Xeon).", "r²SCAN single point (9 atoms, 480 k-points): 28 s on 16 vCPUs (Intel Xeon).", "Together these used 27 vCPU-minutes."]}}